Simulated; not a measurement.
{"formula": "YBO3", "space_group": "Ama2", "property": "orbital make-up of the electronic states", "method": {"name": "r²SCAN, with Löwdin's projections of the states", "program": "our DFT code", "known_error": "In our tests on 61 crystals, our DFT code and VASP agreed within 0.05 eV on a centre and 1 point on a share nine times in ten, but another choice of orbitals often changes a share by 10 to 60% of itself, and typically moves a centre by 0.1 eV, or by 0.3 for an early metal's d and 0.7 for a metal's p."}, "notes": ["Our DFT code projects the states on free atoms' orbitals, made orthogonal by Löwdin's method, and our own script averages over energy, so counts and shares are approximate.", "A shell's centre is the mean energy of the middle 80% of its filled states, over all its element's atoms, and its marks are the means around their 10% and 90% points. Its count includes its share of the bonds, so a formally empty shell has one too.", "What a shell has below the lowest energy that is counted, as in the 2s bands of N, O and F, is left out, so its count can be short.", "Energies are from the valence-band top, and states are counted down to −12 eV. A shell may have gaps between its marks, so its centre is a mean and needn't be a level. Weight in a distant band can pull a mark far out, and the centre too.", "The shares of the highest filled and the lowest empty state are means over any states that are degenerate with them. Those within 0.3 eV can differ, since a flatter band nearby can outweigh that state.", "The rest of the states lies in shells that aren't named, such as most elements' outer s, or in no orbital, as between the atoms. At the lowest empty state it is so large that the named shells are a poor description. Most metals' empty p shells aren't projected on, so their neighbours' counts and shares take in part of that weight.", "The d shell of Y is wide enough to take in part of the neighbours' states, so its weight in the filled states can be too high.", "The remaining notes are on the crystal's structure and ground state.", "The gap in r²SCAN is typically 20 to 30% too narrow, by our tests."], "values": {"filled_shells": {"Y 4d": {"electrons_per_atom": 1.1, "centre_eV": -3.22, "lower_mark_eV": -5.6, "upper_mark_eV": -1.1}, "B 2p": {"electrons_per_atom": 1.0, "centre_eV": -4.42, "lower_mark_eV": -5.2, "upper_mark_eV": -3.2}, "O 2p": {"electrons_per_atom": 4.9, "centre_eV": -2.72, "lower_mark_eV": -5.5, "upper_mark_eV": -0.7}}, "shares_within_0.3_eV_of_the_valence_band_top_percent": {"O 2p": 96, "Y 4d": 3, "the rest": 2}, "shares_within_0.3_eV_of_the_conduction_band_bottom_percent": {"Y 4d": 62, "O 2p": 8, "B 2p": 6, "the rest": 23}, "shares_of_the_highest_filled_state_percent": {"O 2p": 98, "Y 4d": 1, "the rest": 1}, "shares_of_the_lowest_empty_state_percent": {"Y 4d": 13, "O 2p": 1, "the rest": 85}}, "structure": {"cell": {"a": 8.481, "b": 6.446, "c": 4.325}, "sites": [["Y", "4a", 0, 0, 0], ["B", "4b", 0.25, 0.1377, 0.4349], ["O", "4b", 0.25, 0.0743, 0.1334], ["O", "8c", 0.104, 0.1703, 0.5681]], "relaxed_in": "r²SCAN", "starting_structure": "a calculated one from the Materials Project"}, "ground_state": {"method": "r²SCAN", "program": "our DFT code", "energy_above_hull_meV_per_atom": 86, "magnetic_order": "none"}, "notes_on_the_results": {"notes": ["The remaining notes are on the crystal's structure and ground state.", "The crystal lies 86 meV per atom above another structure of this formula, one from the Materials Project in space group Cmcm."]}, "run_times": {"this_property": ["Our DFT code, r²SCAN single point with density of states (10 atoms, 147 k-points, 1,792-point k-mesh for the density of states): 27 s on 16 vCPUs (Intel Xeon)."]}}